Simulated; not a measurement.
{"formula": "PrC6N9", "space_group": "Cmcm", "property": "elastic stiffness", "method": {"name": "r²SCAN, from the stresses under strains of about 1% with the atoms relaxed, at 0 K", "program": "our DFT code", "known_error": "In our tests of r²SCAN on semiconductors and insulators without moments, the bulk modulus was typically 6% from the measured one (167 crystals), and the shear modulus 4%, mostly too high (57)."}, "notes": ["The constants are the independent ones, in Voigt's notation, with x along a and y in the plane of a and b.", "The first three moduli are a polycrystal's, as Hill's means of Reuss's and Voigt's bounds, and they give the sound speeds and the Debye temperature. The hydrostatic bulk modulus is a single crystal's, in the limit of zero pressure. The minimum conductivity is Cahill's estimate of what vibrations alone would carry in the same solid fully disordered, at high temperature, and isn't the crystal's.", "An elastically stable crystal can still have unstable vibrations.", "With 4f held in the core, any softening from those electrons' order or their response to a strain is left out. In our tests on 19 such crystals of trivalent lanthanides, eight of them elements, the bulk modulus was typically 4% from the measured one.", "The remaining notes are on the crystal's structure and ground state.", "Pr is calculated as trivalent, with its 4f electrons held in the core, so their moment and levels are left out. Its PAW file is pslibrary's, regenerated with an added f projector that was set by agreement with VASP.", "The gap in r²SCAN is usually too narrow, but the 4f levels that are left out, above all Pr's and Tb's, can really lie inside a wide gap, and make the real one narrower still."], "caution": "Some of these results are doubtful; see the notes after them.", "structure": {"cell": {"a": 7.902, "b": 11.626, "c": 10.304}, "sites": [["Pr", "4c", 0, 0.2138, 0.25], ["C", "8g", 0.1417, 0.9146, 0.25], ["C", "16h", 0.1427, 0.3554, 0.5493], ["N", "4c", 0, 0.9714, 0.25], ["N", "8f", 0, 0.3416, 0.0113], ["N", "8g", 0.2271, 0.3691, 0.25], ["N", "16h", 0.2234, 0.1357, 0.0956]], "relaxed_in": "r²SCAN", "starting_structure": "a calculated one from the Materials Project"}, "values": {"bulk_modulus_GPa": 31.9, "shear_modulus_GPa": 15.1, "young_modulus_GPa": 39.1, "poisson_ratio": 0.3, "elastically_stable": true, "elastic_constants_GPa": {"C11": 141, "C12": 32.0, "C13": 36.9, "C22": 39.9, "C23": 9.3, "C33": 36.0, "C44": 6.3, "C55": 20.1, "C66": 15.9}, "density_g_per_cm3": 2.38, "hydrostatic_bulk_modulus_GPa": 22.3, "bulk_modulus_bounds_GPa": [22.3, 41.5], "shear_modulus_bounds_GPa": [12.5, 17.7], "universal_anisotropy_index": 3.0, "bulk_over_shear_modulus": 2.11, "young_moduli_along_x_y_z_GPa": [89.5, 32.6, 26.3], "linear_compressibilities_along_x_y_z_per_TPa": [-5.24, 22.9, 27.2], "longitudinal_sound_speed_km_per_s": 4.67, "transverse_sound_speed_km_per_s": 2.52, "mean_sound_speed_km_per_s": 2.81, "debye_temperature_K": 341, "minimum_lattice_thermal_conductivity_W_per_m_K": 0.9}, "ground_state": {"method": "r²SCAN", "program": "our DFT code", "energy_above_hull_meV_per_atom": 277, "magnetic_order_without_4f_moments": "none"}, "notes_on_the_results": {"notes": ["The crystal is so anisotropic that its polycrystal's moduli are only a rough guide."]}, "run_times": {"this_property": ["Our DFT code, r²SCAN relaxation in a fixed cell for the elastic constants, 7 runs (32 atoms, 48 k-points): from 7 s (3 steps) to 55 s (5 steps) on 16 vCPUs, summing to 2.4 min."]}}